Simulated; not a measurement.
{"formula": "V2WCo9", "space_group": "R3m", "property": "relaxed structure and formation energy", "method": {"name": "r²SCAN", "program": "dft", "known_error": "On magnetic metals in our tests, it missed measured formation enthalpies by 0.08 eV per atom and volumes by 2% on average. Its competing phases and elements may have used any of our builds. Put on one zero, their energies agreed within 0.13 meV per atom in nine of ten, but about one magnetic run in fifty ended in another state."}, "notes": ["A learned potential took the relaxation's first steps, and DFT finished it. No distortion of lower symmetry was looked for, except any that an order of spins or orbitals brings, so the crystal may be unstable against one.", "The values with spin–orbit coupling rest on a further run, with no atom moved and the spins started along c. All the others leave it out.", "The hull is built from a list of measured and predicted phases of these elements, in the same method. Most of those were relaxed by a learned potential and then loosely by DFT, which in a few left the potential's cell as it was.", "In our tests the cohesive energies of 22 transition metals missed by 0.4 eV per atom on average, and a compound carries its elements' errors in proportion.", "The states at the Fermi level are averaged over about 0.1 eV.", "A label such as V1 counts that element's sites, in the structure's order.", "The formation energy is relative to bcc V, bcc W and ferromagnetic fcc Co (lower in r²SCAN than its usual form).", "Our list of phases has no other structure of this formula, so none was compared.", "The relaxed crystal is itself among the listed phases, one from the Materials Project.", "r²SCAN puts the magnetic metals Cr, Fe and Co too low in energy beside many of their compounds, so one that has been made can seem unstable, most of all where that element is among its competing phases. In our tests, the formation energies of CoSb, Co₂P, Zr₂Co, HfCo₂, FeGe, FeSi and Cr₃Si lay about 0.1 to 0.2 eV per atom above measured ones, but those of Pt's alloys with Cr or Fe (CrPt₃, FePt, FePt₃ and Fe₃Pt) lay about as far below.", "r²SCAN can give a metal moments that are too large, or that the real one lacks, and can choose the wrong order."], "values": {"formation_energy_eV_per_atom": 0.015, "energy_above_hull_meV_per_atom": 68, "cohesive_energy_eV_per_atom": 4.97, "band_gap_eV": 0.0, "states_at_fermi_level_per_eV_per_atom": 0.59, "unenhanced_sommerfeld_coefficient_mJ_per_K2_per_mol_of_atoms": 1.38, "density_g_per_cm3": 10.27, "volume_Å3_per_atom": 10.99, "magnetic_order": "ferrimagnetic", "kind_of_order_is_decided_in_this_method": true, "net_moment_μB_per_formula_unit": 4.77, "formation_energy_with_spin_orbit_eV_per_atom": 0.016, "band_gap_with_spin_orbit_eV": 0.0, "states_at_fermi_level_with_spin_orbit_per_eV_per_atom": 0.59, "dimensions_of_bonding": 3, "is_polar": true, "nearest_neighbours_Å": {"Co–Co": 2.44, "V–Co": 2.45, "W–Co": 2.48}, "neighbours": {"V1": "12 Co (3 at 2.45, 6 at 2.51 and 3 at 2.53 Å) [anticuboctahedron]", "V2": "12 Co at 2.50 Å [cuboctahedron]", "W": "12 Co (3 at 2.48, 6 at 2.50 and 3 at 2.54 Å) [anticuboctahedron]", "Co1": "2 V at 2.45 and 2.50 Å, 8 Co (2 at 2.45, 4 at 2.48 and 2 at 2.56 Å) and 2 W at 2.50 Å [anticuboctahedron]", "Co2": "8 Co (2 at 2.46, 4 at 2.48 and 2 at 2.53 Å), 3 V (2 at 2.50 and 1 at 2.53 Å) and 1 W at 2.54 Å [cuboctahedron]", "Co3": "8 Co at 2.44 to 2.57 Å, 1 W at 2.48 Å and 3 V (1 at 2.50 and 2 at 2.51 Å) [anticuboctahedron]"}, "shortest_distances_of_other_pairs_Å": {"V–W": 3.46, "V–V": 3.57}, "lowest_mixture_of_other_formulas": [{"formula": "Co", "share_of_atoms": 0.607}, {"formula": "VCo", "space_group": "Pm-3m", "share_of_atoms": 0.286, "formation_energy_eV_per_atom": -0.155, "structure_is_from": "the Materials Project"}, {"formula": "V2W7", "space_group": "P-3m1", "share_of_atoms": 0.107, "formation_energy_eV_per_atom": -0.087, "structure_is_by_analogy": true}], "energy_above_that_mixture_meV_per_atom": 68}, "structure": {"cell": {"a": 5.008, "c": 18.216}, "sites": [["V", "3a", 0, 0, 0], ["V", "3a", 0, 0, 0.2182], ["W", "3a", 0, 0, 0.4378], ["Co", "9b", 0.1632, 0.8368, 0.774], ["Co", "9b", 0.1681, 0.8319, 0.5524], ["Co", "9b", 0.1712, 0.8288, 0.3286]], "relaxed_in": "r²SCAN", "before_relaxation": {"source": "a calculated one from the Materials Project", "space_group": "R3m", "cell": {"a": 5.014, "c": 18.251}, "sites": [["V", "3a", 0, 0, 0], ["V", "3a", 0, 0, 0.2178], ["W", "3a", 0, 0, 0.4374], ["Co", "9b", 0.1625, 0.8375, 0.774], ["Co", "9b", 0.1684, 0.8316, 0.5522], ["Co", "9b", 0.1719, 0.8281, 0.3278]]}}, "run_times": {"relaxation_and_ground_state": ["r²SCAN single point, 2 runs (12 atoms, spin-polarised): 70 s (108 k-points) and 2.0 min (320 k-points, light settings) on 4 vCPUs (AMD EPYC).", "r²SCAN relaxation, 2 runs (12 atoms, 320 k-points, spin-polarised): 25 s (6 steps) and 55 s (2 steps) on 16 vCPUs (AMD EPYC).", "r²SCAN single point, 16 runs (12 atoms, 320 k-points, light settings): from 19 s to 64 s (spin-polarised) on 4 vCPUs (AMD EPYC), summing to 11 min.", "r²SCAN single point, 66 runs (spin-polarised): from 14 s (12 atoms, 8×8×8 k-mesh, light settings) to 89 s (12 atoms, 320 k-points, light settings) on 16 vCPUs (AMD EPYC), summing to 42 min.", "r²SCAN single point with band energies (12 atoms, 700 k-points, bands at 209 k-points, spin-polarised): 42 s on 16 vCPUs (AMD EPYC).", "r²SCAN single point with density of states (12 atoms, 196 k-points, 1,568-point k-mesh for the density of states, spin-polarised): 20 s on 16 vCPUs (AMD EPYC).", "r²SCAN+SOC single point with density of states (12 atoms, 196 k-points, 1,568-point k-mesh for the density of states): 77 s on 16 vCPUs (AMD EPYC).", "Together these used 13 vCPU-hours."]}}